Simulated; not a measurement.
{"fragment": "AlH3", "formula": "AlH3", "face": "RhAl(110)", "about": "Part of a network of reactions for the thermal atomic layer deposition of RhAl on itself. The slab was cut from the crystal at rev-vdW-DF2's lattice (a = 2.990 Å), and is 6.4 Å thick, with its lowest 50% of atoms held and Al and Rh outermost. In rev-vdW-DF2 it had the lowest surface energy of 8 endings of 5 low-index faces that aren't polar, each in its smallest cell, at chemical potentials midway between those of the film's equilibria with its two neighbouring solids. In rev-vdW-DF2's tests of this slab with Cl, CO and an adatom, a finer k-mesh than the energies' moved an energy of adsorption by up to 0.04 eV (2.3%), a wider cell (where the site was the same) by 0.009 eV (0.5%), and more held layers by 0.06 eV (3.7%), where the percentages are of those energies' mean size.", "method": "Plane-wave PAW DFT. rev-vdW-DF2 made the structures and vibrations, from starts that learned potentials proposed, and r²SCAN+rVV10, optB88-vdW and RPBE are single points on those structures. optB88-vdW is close kin to rev-vdW-DF2, so their agreement shows little, and RPBE has no dispersion, so it binds large fragments too weakly. A star marks what is adsorbed. Each fragment is alone in its cell on a clean face, where a film that grows is crowded and rough. Energies are electronic, with no zero-point energy unless they say so. The slab is Al32Rh32, with its lowest 32 atoms held, in a cell of 1.01 nm² by 22.5 Å, with a dipole correction. Its k-mesh is 2×2 shifted for structures and 3×3 for energies, which are extrapolated from a Gaussian smearing of 0.2 eV. Each energy had a search for lower electronic states. rev-vdW-DF2's also tested for a magnet, and the other methods have spin only where it found one. Free molecules and solids were relaxed in rev-vdW-DF2 too, in cells and meshes of their own, and each method has one cutoff for them and the slab. Atoms count as bonded within 1.22 times the sum of their covalent radii plus 0.1 Å, and hollows of different stacking aren't told apart. Wavenumbers are with the slab held still, so by the reduced mass the stretch of a bond to one of its atoms is too low, by up to about half where that atom is much the lighter.", "search": "The learned potential PET-MAD relaxed 32 starts, which were made by docking it at random sites. It then tried 16 changes to the lowest. Another learned potential relaxed 96 more starts. DFT relaxed 3 of the proposed structures.", "known_errors": ["Against 9 binding energies of H, O and small molecules on Ru, Rh and Ir, derived from measurements, the mean absolute error was 0.33 eV (29% of the mean size) in rev-vdW-DF2, 0.49 (43%) in r²SCAN+rVV10, 0.33 (29%) in optB88-vdW and 0.29 (25%) in RPBE. In rev-vdW-DF2, all of them were too strong. RPBE's error is mostly that of NH₃ and two alkanes, which it binds too weakly or not at all. In rev-vdW-DF2, 7 differences between them of over 0.2 eV (0.61 on average) were 25% off, and 100% had the right sign. So rev-vdW-DF2 missed our pass mark (0.2 eV and 25%, with differences under 50% off and 85% right in sign). Trends between faces are barely tested. No measured case had a halogen, a precursor or a large ligand, or was on Mo or a compound.", "In all 26 whole reactions that were checked against tabulated enthalpies (of metal halides, carbonyls and RuO₄), all four methods put the way from the gaseous precursor to the film too far uphill, by a mean 1.6 to 1.9 eV a molecule (47% to 57% of the mean size). Their spread doesn't show this error, and how it's shared among the steps is unknown.", "A random 75 early fragments were searched again, about three times as hard and from another seed. In rev-vdW-DF2 that found a state over 0.1 eV lower (3% of a mean formation energy) in 6 of them, by at most 0.8 eV. The larger ones among them had had about 50 to 65 starts on PET-MAD, where later ones have 112."], "first_starts_that_became_something_else_on_PET-MAD": {"AlH* + 2 H*": 18, "AlH2* + H*": 4, "Al* + 3 H*": 3}, "adsorption_energy_eV": {"reaction": "AlH3(g) → AlH3*", "rev-vdW-DF2": -3.24, "r²SCAN+rVV10": -3.72, "optB88-vdW": -3.03, "RPBE": -2.74, "range": "0.98 eV, 31% of their mean size (0.69 eV without RPBE)", "signs": "agree"}, "formation_energy_eV": {"reaction": "Al(solid) + 1.5 H2(g) → AlH3*", "rev-vdW-DF2": -1.86, "r²SCAN+rVV10": -2.17, "optB88-vdW": -1.82, "RPBE": -1.45, "range": "0.72 eV, 39% of their mean size (0.35 eV without RPBE)", "signs": "agree"}, "desorption": {"about": "Whole, by detailed balance with an ideal gas, assuming that every collision sticks with no barrier, on 15 sites a nm². It may react sooner. The adsorbate's atoms vibrate harmonically on a rigid slab, with imaginary modes and those under 50 cm⁻¹ raised to that, which understates the entropy of what is loosely bound.", "°C": [200, 300, 400], "rev-vdW-DF2_zero_point_change_on_adsorbing_eV": 0.04, "free_energy_of_adsorption_at_10_Pa_eV": {"rev-vdW-DF2": [-2.1, -1.88, -1.66], "r²SCAN+rVV10": [-2.58, -2.36, -2.13], "optB88-vdW": [-1.89, -1.67, -1.45], "RPBE": [-1.61, -1.38, -1.16]}, "log10_rate_constant_per_s": {"rev-vdW-DF2": [-18.2, -12.4, -8.3], "r²SCAN+rVV10": [-23.3, -16.6, -11.9], "optB88-vdW": [-16.0, -10.5, -6.7], "RPBE": [-12.9, -8.0, -4.6], "range": [10.4, 8.6, 7.3], "range_without_RPBE": [7.3, 6.1, 5.2]}}, "in_rev-vdW-DF2": {"bonded": "Al to 2 Al and 2 Rh; H to 1 Rh (×2)", "bonds_to_the_slab_Å": {"Al1–Rh(s)": [2.44, 2.44], "Al1–Al(s)": [2.96, 2.96], "H2–Rh(s)": [1.65], "H4–Rh(s)": [1.65]}, "own_bonds_Å": {"Al1–H2": 2.02, "Al1–H3": 1.58, "Al1–H4": 2.02}, "bader_charge_e": 0.71, "bader_charges_e": {"Al1": 1.95, "H2": -0.28, "H3": -0.69, "H4": -0.28}, "work_function_eV": {"clean": 5.05, "with_it": 4.91}, "d_band_centre_of_the_bonded_atoms_when_clean_eV": -1.61, "largest_move_of_a_slab_atom_Å": 0.18, "wavenumbers_cm-1": "89 196 221 223 314 412 478 579 627 1749 1758 1915", "poses_and_their_eV_above_it_on_the_structures_mesh": [["Al to 2 Al and 2 Rh; H to 1 Rh (×2)", 0.0], ["Al to 2 Al and 2 Rh; H to 1 Al; H to 1 Rh", 0.4]], "structure_Å": "Al1 0.00 0.00 1.90; H2 -1.15 -1.62 1.57; H3 0.00 0.00 3.48; H4 1.14 1.63 1.57; Al(s) 1.80 -1.27 -0.07; Al(s) -1.80 1.27 -0.07; Rh(s) 0.88 1.24 -0.01; Rh(s) -0.88 -1.24 -0.01"}, "run_times": ["a search for a fragment's poses with the learned potential PET-MAD (68 atoms): 106 s on 16 vCPUs (AMD EPYC).", "relaxations with a learned potential, and not DFT (68 atoms): 13 s on one shared H100.", "rev-vdW-DF2 relaxation of a slab, 4 runs (64 to 68 atoms): 21 to 90 s each on 16 vCPUs (AMD EPYC, Intel Xeon).", "rev-vdW-DF2 single point on a slab, with a search for lower electronic states, 3 runs (64 to 68 atoms): 12 to 139 s each on 16 vCPUs (AMD EPYC).", "r²SCAN+rVV10 single point on a slab, with a search for lower electronic states, 2 runs (64 to 68 atoms): 55 to 64 s each on 16 vCPUs (AMD EPYC).", "optB88-vdW single point on a slab, with a search for lower electronic states, 2 runs (64 to 68 atoms): 19 to 31 s each on 16 vCPUs (AMD EPYC).", "RPBE single point on a slab, with a search for lower electronic states, 2 runs (64 to 68 atoms): 16 to 18 s each on 16 vCPUs (AMD EPYC).", "rev-vdW-DF2 force constants of an adsorbate by finite differences in the DFT code (68 atoms): 140 s on 16 vCPUs (AMD EPYC)."]}